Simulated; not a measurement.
{"property": "core-level binding energies and their shifts (XPS)", "surface": "α-cristobalite SiO₂(101) with 4.9 single silanols per nm²", "species": "What this step leaves on the surface.", "step": "Ligand's removal by a hydrogen atom, on α-cristobalite SiO₂(101) with 4.9 single silanols per nm²: first HfCl₄ binds at O–H and loses Cl as HCl; and in this step an H atom takes the grafted group's Cl, as HCl", "equation": "O–HfCl₃* + H → O–HfCl₂* + HCl", "notation": "A star marks what is bound to the surface. The atoms before a grafted atom count the surface's hydrogens that its ligands have taken, and it may be bonded to more.", "molecules": ["HfCl₄, hafnium tetrachloride", "H, hydrogen atom", "HCl, hydrogen chloride"], "structure_from": "r²SCAN+rVV10 in our DFT code relaxed it, after a search with a learned potential. In that functional the step's energy is +0.78 eV, where a negative one is downhill. That doesn't show that the step occurs, and the product may have lower forms.", "series": ["Core levels after a step on α-cristobalite SiO₂(101) with 4.9 single silanols per nm²: first MCl₄ binds at O–H and loses Cl as HCl; and in this step an H atom takes the grafted group's Cl, as HCl, changing the central atom M", "Core levels after a step on α-cristobalite SiO₂(101) with 4.9 single silanols per nm²: first HfL₄ binds at O–H and loses L as HL; and in this step an H atom takes the grafted group's L, as HL, changing the ligand L"], "slab": "The slab was cut from the bulk crystal, with two sheets of tetrahedra. Its lowest layers are held at the bulk's places, and their cut bonds are capped with H. Its top was annealed with the learned potential PET-MAD-S 1.6, and r²SCAN+rVV10 then chose among several forms. Here its cell has 64 O, 32 Si, 15 H, Hf and 2 Cl in all, on 1.63 nm², which makes 0.61 of the added species per nm².", "definition": "A binding energy is the energy that takes one electron out of that atom's core shell, with the other electrons relaxed and the nuclei held, as in the main line of an X-ray photoelectron spectrum (XPS). It counts from the clean face's vacuum level, with the substrate's own lines held where they are on the clean face, as spectra are aligned in practice. A measured spectrum counts from the sample's Fermi level, and so lies several eV lower, so it's the distances between the lines here, the substrate's included, that compare with one. A shift is this line less the other, so that a positive one is a higher binding energy. Its initial-state part is the change in the depth of the shell's Kohn–Sham level without a hole, and its final-state part is the rest, which is negative where the hole is better screened. Satellites, multiplets and vibrations are left out.", "method": "Plane-wave PAW DFT in VASP 6.6.1, in r²SCAN, HSE06 and PBEsol, all on that one structure, with a cutoff of 450 eV, real-space projectors, Gaussian smearing of 0.05 eV, the Γ point, and the Coulomb kernel cut off across the vacuum. The PAW files are O, Si_GW, H, Hf_sv_GW and Cl_GW. Each energy is the difference of two self-consistent total energies, with and without the hole (ΔSCF). The hole is spherical and has no spin, and the rest of the core is frozen. The runs are spin-polarised, with the total moment held at 1 μB. The electron leaves the slab. Our own classical correction turns the thin slab, with a hole in every cell, into a thick solid with one hole. It treats the hole as a charge in a layered dielectric (after Komsa and Pasquarello, Phys. Rev. Lett. 110, 095505, 2013), whose permittivity is the slab's own answer to a field in r²SCAN. With a hole the bands' fillings are held, with few or no empty bands, so VASP's warnings of too few bands and of their order are expected. The energy is minimised until a step gains under 3 meV, or for at most 21 steps (twice, if those still gain over 30), in PBEsol from the ground state's orbitals, and then in each other functional from the last one's. That aims at the state which grows out of the ground state, though where the hole pulls an empty level down, electrons can drift into it. Charges are Bader's, from critic2, and count the hole's own. They're only a rough guide to a shift, since a hole makes its atom's basin swell, and the border between two atoms of one element moves easily. So a species' gain of Bader electrons overstates what the hole draws from the slab, most of all where its atom is bonded to the surface. A bond here is a distance within about 0.4 Å of the sum of two covalent radii.", "scale": "The calculation gives only differences, so each functional is made to match one measured line of each element, which no shift depends on: Hf 4f7/2 at 14.2 eV from the Fermi level in hafnium (as given by the X-Ray Data Booklet), with HSE06 made to match r²SCAN on HfCl4 gas instead; Cl 2p3/2 at 207.39 eV in HCl gas (as given by Beach, 1985); O 1s at 539.9 eV in H2O gas (as given by Ozaki et al., 2016); Si 2p3/2 at 107.1 eV in SiH4 gas (our estimate from the 107.3 eV that Ozaki et al., 2016 give for Si 2p, which we take for the doublet's centre). ", "known_errors": "Our lab check was on OH, water and small molecules on oxides, half of them on TiO₂. r²SCAN missed 14 measured shifts between two lines of one element in one sample by 0.30 eV on average, or 11% of their mean size (HSE06 by 0.31 eV and PBEsol by 0.29 eV), and by 1.1 at most, and had the right sign in 14 of the 14 of 0.2 eV or more. It missed 4 distances between lines of unlike elements by 0.34 eV on average, or 0.16% (HSE06 by 0.26 eV and PBEsol by 0.53 eV), and by 0.5 at most. That met our own marks. It had no case like this one, with such a species on this sort of substrate, so these values' errors may be larger. A transition metal's own line in a compound is less sure: r²SCAN missed 6 measured shifts of Ti, Cr, Fe and Co between gases by 0.45 eV on average, or 18% (HSE06 by 0.30 eV). The scale of Hf is set in a metallic crystal, and carries over to other materials less well. On such scales r²SCAN's binding energies of gases were off from measurements by -0.1 to +0.1 eV for Sn, -1.2 to -0.3 eV for Ti, -1.1 to -0.3 eV for Cr, +0.3 to +0.4 eV for Fe and +0.2 to +0.9 eV for Co (at most 0.3%), and no other element was tested. A distance between such a line and another element's has that error too, and shifts between like compounds should be surer. On the molecules by which we chose the PAW files, r²SCAN's shifts differed on average from those of all-electron PySCF, whose whole core relaxes, by 0.04 eV for Hf (2%; 3 molecules; 0.25 eV in the final-state part alone), 0.09 eV for Cl (3%; 7 molecules; 0.03 eV in the final-state part alone), 0.03 eV for O (2%; 8 molecules; 0.05 eV in the final-state part alone) and 0.18 eV for Si (7%; 6 molecules; 0.11 eV in the final-state part alone). In tests on a few insulators and semiconductors, a line moved by 0.03 eV on average and 0.16 at most with the holes twice as far apart, at the same coverage (21 holes, in PBEsol); by 0.03 eV on average and 0.10 at most with a thicker slab (9 holes, in PBEsol); by 0.01 eV on average and 0.08 at most with a finer k-mesh (15 holes, in PBEsol); by 0.03 eV on average and 0.13 at most with a cutoff of 600 eV and exact projectors (9 holes, in r²SCAN). Between our thin slabs of one compound, the distance of the substrate's own lines from each other varies by up to about 0.4 eV (0.7 in SrTiO₃). No shift of a surface species from a free molecule was checked against measurements, and such a one also has the error of the face's vacuum level. The lines are for this coverage, and include the field of the species in the other cells. In three PBEsol tests outside metals, a quarter of the coverage moved a line by 0.14 to 0.37 eV, or 14 to 27% of the species' change to the vacuum level. A line also depends on its structure: bonds 0.02 Å shorter moved one molecule's Hf 4f by 0.22 eV.", "substrate": {"about": "Its own lines are of a hole on one atom near the clean slab's middle, which is only 4 Å under its outermost atoms, moved by their initial-state shifts to the mean of that element's atoms there.", "binding_energy_eV": {"Si 2p3/2": {"r²SCAN": 108.64, "HSE06": 108.69, "PBEsol": 108.4}, "O 1s": {"r²SCAN": 537.97, "HSE06": 537.95, "PBEsol": 537.94}}, "electronic_permittivity_in_the_slab's_middle_in_r²SCAN": 2.2, "change_of_the_vacuum_level_from_the_clean_face's_in_r²SCAN_eV": 0.41}, "lines": [{"line": "Hf 4f7/2", "atom": "Hf1", "which_is": "Hf in Cl2Hf, bonded to 2 Cl, and to 2 O of the surface", "atoms_like_it_with_itself": 1, "bond_lengths_ang": {"Cl": [2.32, 2.41], "surface O": [1.94, 2.3]}, "height_over_the_clean_face's_outermost_heavy_atom_ang": 1.1, "doubt": "The atom has a moment, so its measured line is split by the hole's spin, and this is only about the mean of those parts.", "binding_energy_eV": {"r²SCAN": 22.22, "HSE06": 22.15, "PBEsol": 22.02}, "shifts": [{"from": "free HfCl4's Hf bonded to 4 Cl", "eV": {"r²SCAN": -2.05, "HSE06": -2.12, "PBEsol": -1.87}, "initial-state_part_in_r²SCAN_eV": -1.45, "final-state_part_in_r²SCAN_eV": -0.6}], "in_r²SCAN": {"bader_charge_without_and_with_the_hole_e": [1.99, 2.21], "species'_gain_of_bader_electrons_with_the_hole": 0.34, "moment_without_and_with_the_hole_muB": [1.0, 1.25], "correction_for_the_hole's_images_already_included_eV": 2.2}}, {"line": "Cl 2p3/2", "atom": "Cl2", "which_is": "Cl in Cl2Hf, bonded to Hf", "atoms_like_it_with_itself": 2, "bond_lengths_ang": {"Hf": [2.41]}, "hydrogen_bonds": ["accepted from O, 2.28 Å from the H"], "height_over_the_clean_face's_outermost_heavy_atom_ang": 1.5, "binding_energy_eV": {"r²SCAN": 204.34, "HSE06": 204.34, "PBEsol": 204.4}, "shifts": [{"from": "free HfCl4's Cl bonded to Hf", "eV": {"r²SCAN": -1.79, "HSE06": -1.81, "PBEsol": -1.74}, "initial-state_part_in_r²SCAN_eV": -1.06, "final-state_part_in_r²SCAN_eV": -0.73}], "in_r²SCAN": {"bader_charge_without_and_with_the_hole_e": [-0.68, 0.05], "species'_gain_of_bader_electrons_with_the_hole": 0.17, "correction_for_the_hole's_images_already_included_eV": 2.21}}, {"line": "O 1s", "atom": "O3", "which_is": "surface O bonded to H and Si, and to Hf of the species", "atoms_like_it_with_itself": 1, "bond_lengths_ang": {"H": [0.97], "Si": [1.68], "species Hf": [2.3]}, "hydrogen_bonds": ["donated to O, 2.25 Å from the H"], "height_over_the_clean_face's_outermost_heavy_atom_ang": 0.0, "binding_energy_eV": {"r²SCAN": 539.4, "HSE06": 539.42, "PBEsol": 539.29}, "shifts": [{"from": "the substrate's own line", "eV": {"r²SCAN": 1.43, "HSE06": 1.47, "PBEsol": 1.35}, "initial-state_part_in_r²SCAN_eV": 1.37, "final-state_part_in_r²SCAN_eV": 0.06}], "in_r²SCAN": {"bader_charge_without_and_with_the_hole_e": [-1.5, null], "correction_for_the_hole's_images_already_included_eV": 2.07}}, {"line": "O 1s", "atom": "O4", "which_is": "surface O bonded to Si, and to Hf of the species", "atoms_like_it_with_itself": 1, "bond_lengths_ang": {"Si": [1.61], "species Hf": [1.94]}, "height_over_the_clean_face's_outermost_heavy_atom_ang": -0.3, "binding_energy_eV": {"r²SCAN": 536.92, "HSE06": 536.89, "PBEsol": 537.0}, "shifts": [{"from": "the substrate's own line", "eV": {"r²SCAN": -1.05, "HSE06": -1.06, "PBEsol": -0.94}, "initial-state_part_in_r²SCAN_eV": -0.45, "final-state_part_in_r²SCAN_eV": -0.6}], "in_r²SCAN": {"bader_charge_without_and_with_the_hole_e": [-1.46, -0.83], "correction_for_the_hole's_images_already_included_eV": 2.07}}], "agreement_of_the_functionals": {"shifts_whose_sign_they_agree_on": 4, "shifts_whose_sign_they_disagree_on": 0, "their_mean_span": "0.14 eV, or 9% of the shifts' mean size"}, "clean_face's_top_atoms'_binding_energies_in_r²SCAN_eV": ["O bonded to H and Si, 0.3 Å deep: 538.52", "O bonded to 2 Si, 1.3 Å deep: 538.13", "O bonded to 2 Si, 1.9 Å deep: 538.04", "O bonded to 2 Si, 2.9 Å deep: 537.98"], "structure": {"about": "In Å, with z along the outward normal. The atoms with lines are numbered, and the rest of the species and the slab's nearest atoms follow.", "cell_ang": [[12.857, 0.0, 0.0], [-2.052, 12.692, 0.0], [0.0, 0.0, 22.0]], "atoms": ["Hf1 0.00 0.00 0.00", "Cl2 0.99 2.16 0.38", "O3 1.95 -0.34 -1.16", "O4 -1.12 -0.65 -1.44", "Cl -1.15 -0.50 1.95", "H 2.24 -1.27 -1.13", "Si -1.49 -1.20 -2.91", "Si 2.30 0.47 -2.58", "H -1.01 2.87 -0.45", "O 0.95 1.29 -2.88", "O -0.68 -2.58 -3.13", "O -1.03 -0.10 -4.01", "O 2.54 -0.67 -3.69", "O -3.05 -1.56 -3.13", "O 3.56 1.46 -2.44", "O 2.24 -3.49 -1.54", "O -1.76 3.08 -1.03", "Si -0.24 1.31 -4.00", "O 4.69 -1.89 -2.86"]}, "run_times": ["the ground state of a slab in VASP, in PBEsol and then r²SCAN and then HSE06, with its answer to a field (114 atoms): 2,591 s on 16 vCPUs (AMD EPYC).", "a core hole of a slab in VASP, in PBEsol and then r²SCAN and then HSE06, 4 runs (114 atoms): 1,286 to 1,886 s each on 16 vCPUs (AMD EPYC, Intel Xeon)."]}